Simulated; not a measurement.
{"formula": "Gd2Ni2Al", "space_group": "Immm", "property": "electric field gradients and quadrupole couplings", "method": {"name": "r²SCAN", "program": "our DFT code", "known_error": "In our tests on 74 crystals, none a known magnet or with a U, 83 quadrupole couplings lay typically 10% from the measured ones, but small ones can be far off, and in four salts with nearly degenerate d orbitals Fe's Mössbauer splittings were mostly 1.6 to 3 times too large."}, "notes": ["The gradients are for atoms at rest. Vzz is the tensor's principal value of largest size. A coupling is the size of eQVzz/h, for the isotope's tabulated quadrupole moment Q (Stone, IAEA, INDC(NDS)-0833, 2021).", "Spin–orbit coupling is left out, which can move the gradients at and beside Gd. In our tests it moved some heavy elements' by next to nothing, and Bi's in Bi₂Se₃ by over half.", "The gradient at Ni is less sure than the known error says. In our repeats of gradients over 0.3 × 10²¹ V/m² that passed our other checks, our DFT code's and VASP's sizes differed by over a quarter at 17 of 48 sites of Ni and 12 of 44 of Ir, against 4% of all others.", "The gradient at Gd is less sure than the known error says: in our tests on three metals, Gd's was 0.4 to 1.6 times the measured one.", "The gradients are those of the magnetic state, whose order, uneven filling of the orbitals or slight distortion can give a site a gradient or an asymmetry that the structure's symmetry forbids. Where it makes a site's atoms differ, the largest is given. An NQR line leaves out the hyperfine field of that order, which would split it.", "The remaining notes are on the crystal's structure and ground state.", "r²SCAN can choose the wrong magnetic order in a metal."], "caution": "Some of these results are doubtful; see the notes after them.", "values": {"sites": {"Gd": {"Vzz_1e21_V_per_m2": 8.62, "asymmetry": 0.4, "isotope": "155Gd", "quadrupole_coupling_size_MHz": 265, "highest_NQR_line_MHz": 136}, "Ni": {"Vzz_1e21_V_per_m2": 4.59, "asymmetry": 0.19, "isotope": "61Ni", "quadrupole_coupling_size_MHz": 18.0, "highest_NQR_line_MHz": 9.05}, "Al": {"Vzz_1e21_V_per_m2": 1.83, "asymmetry": 0.69, "Vzz_axis": "along c", "isotope": "27Al", "quadrupole_coupling_size_MHz": 6.48, "highest_NQR_line_MHz": 1.8}}}, "structure": {"cell": {"a": 4.172, "b": 5.379, "c": 8.435}, "sites": [["Gd", "4i", 0, 0, 0.2986], ["Ni", "4g", 0, 0.2624, 0], ["Al", "2b", 0, 0.5, 0.5]], "relaxed_in": "r²SCAN", "starting_structure": "a calculated one from the Materials Project"}, "ground_state": {"method": "r²SCAN", "program": "our DFT code", "energy_above_hull_meV_per_atom": 0, "magnetic_order": "antiferromagnetic", "kind_of_order_is_decided_in_this_method": false}, "notes_on_the_results": {"notes": ["By Löwdin's projections, Al's p orbital along the axis of Vzz holds 0.83 electrons, and the two across it 0.87 each on average. These counts move charge from anions to cations, so they compare only between sites with like neighbours, and to about 0.03 electron. In our tests an imbalance of under 0.2 electron followed the gradient poorly.", "At Gd and Ni, a coarser mesh of k-points may change the gradient by up to a quarter, or by 0.04 × 10²¹ V/m² where it is small.", "The remaining notes are on the crystal's structure and ground state.", "The magnetic order is undecided, since the lowest states are too close to rank with confidence."]}, "run_times": {"this_property": ["Our DFT code, r²SCAN single point with electric field gradients, 2 runs (10 atoms, spin-polarised): 55 s (1,008 k-points) and 88 s (2,025 k-points) on 16 vCPUs (AMD EPYC).", "Our DFT code, r²SCAN single point (10 atoms, 576 k-points, spin-polarised): 50 s on 16 vCPUs (AMD EPYC).", "Together these used 51 vCPU-minutes."]}}